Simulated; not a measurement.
{"formula": "Ta3B2", "space_group": "P4/mbm", "property": "electric field gradients and quadrupole couplings", "method": {"name": "r²SCAN", "program": "dft", "known_error": "In our tests on 74 crystals, 83 quadrupole couplings of various elements lay typically 10% from the measured ones, and within 25% four times in five, though small ones can be far off."}, "notes": ["The gradients are for atoms at rest. Vzz is the tensor's principal value of largest size. A coupling is the size of eQVzz/h, for the isotope's tabulated quadrupole moment Q (Stone, IAEA, INDC(NDS)-0833, 2021). A site's number counts its element's sites in the structure's order.", "Spin–orbit coupling is left out, which can move the gradients at and beside Ta. In our tests it moved some heavy elements' by next to nothing, and Bi's in Bi₂Se₃ by over half."], "caution": "Some of these results are doubtful; see the notes after them.", "values": {"sites": {"Ta1": {"Vzz_1e21_V_per_m2": null}, "Ta2": {"Vzz_1e21_V_per_m2": -6.44, "asymmetry": 0.36, "isotope": "181Ta", "quadrupole_coupling_size_MHz": 494, "highest_NQR_line_MHz": 104}, "B": {"Vzz_1e21_V_per_m2": -0.21, "asymmetry": 0.97, "Vzz_axis": "at right angles to c", "isotope": "11B", "quadrupole_coupling_size_MHz": 0.201, "highest_NQR_line_MHz": 0.115}}}, "structure": {"cell": {"a": 6.183, "c": 3.289}, "sites": [["Ta", "2a", 0, 0, 0], ["Ta", "4h", 0.177, 0.677, 0.5], ["B", "4g", 0.3915, 0.8915, 0]], "relaxed_in": "r²SCAN", "starting_structure": "a calculated one from the Materials Project"}, "ground_state": {"method": "r²SCAN", "program": "dft", "energy_above_hull_meV_per_atom": 0, "magnetic_order": "none"}, "notes_on_the_results": {"notes": ["In 10²¹ V/m², Vzz comes out as +0.56 (asymmetry 0.00) at Ta1. That isn't given as a value, since it changes much with the k-points.", "By Löwdin's projections, B's p orbital along the axis of Vzz holds 0.95 electrons, and the two across it 0.89 each on average. These counts move charge from anions to cations, so they compare only between sites with like neighbours, and to about 0.03 electron. So small an imbalance says little about the gradient.", "At Ta2, a coarser mesh of k-points may change the gradient by up to a quarter, or by 0.04 × 10²¹ V/m² where it is small.", "Where the asymmetry is near 1, Vzz's sign and axis say little."]}, "run_times": {"this_property": ["r²SCAN single point with electric field gradients (10 atoms, 3,146 k-points): 7 s on 16 vCPUs (AMD EPYC).", "r²SCAN single point with electric field gradients (10 atoms, 1,536 k-points): 20 s on 4 vCPUs (Intel Xeon).", "r²SCAN single point (10 atoms, 640 k-points): 16 s on 4 vCPUs (Intel Xeon).", "Together these used 4.3 vCPU-minutes."]}}